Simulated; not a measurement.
{"film": "Mo3Si", "face": "Mo₃Si(110)", "precursor": "MoOCl4", "co_reactants": ["SiH3CH3"], "about": "A calculated cycle of thermal atomic layer deposition (ALD), in growth on one face of the film itself, so it says nothing of nucleation on another material. Its values are calculated, and use a measurement only where they say so. The precursor and the process may never have been tried, and volatility wasn't calculated. * marks an adsorbed species, (g) a gas and (s) a solid. Formulas show which atoms are joined, and no multiple bonds.", "caveat": "In rev-vdW-DF2's tests of this slab with Cl, CO and an adatom, a finer k-mesh than the energies' moved an energy of adsorption by up to 0.008 eV (0.5%), a wider cell (where the site was the same) by 0.005 eV (0.3%), and more held layers by 0.05 eV (3.1%), where the percentages are of those energies' mean size.", "series": ["Thermal ALD on Mo₃Si(110) with SiH3CH3, in which the metal's precursor changes", "Thermal ALD on Mo₃Si(110) from MoOCl4, in which the co-reactant changes", "Thermal ALD from MoOCl4 and SiH3CH3, in which the film or its face changes"], "conditions": "MoOCl4 at 10 Pa for 2 s, then SiH3CH3 at 100 Pa for 10 s, each followed by 5 s in vacuum.", "method": {"slab": "The slab was cut from the crystal at rev-vdW-DF2's lattice (a = 4.891 Å), and is 6.7 Å thick, with its lowest 44% of atoms held and Si outermost. In rev-vdW-DF2 it had the lowest surface energy of 15 endings of 5 low-index faces that aren't polar, each in its smallest cell, at chemical potentials midway between those of the film's equilibria with its two neighbouring solids.", "dft": "Plane-wave PAW DFT in our DFT code. Each adsorbed fragment and each step was calculated alone on a slab about 11 to 14 Å wide. Learned potentials proposed poses and paths, and rev-vdW-DF2 gave the structures and the adsorbates' harmonic vibrations. r²SCAN+rVV10, optB88-vdW and RPBE are single points on those. optB88-vdW is close kin to rev-vdW-DF2, so their agreement shows little. RPBE has no dispersion, and can leave a molecule unbound on those structures, which acts as a false barrier to its landing, so its kinetics means little for bulky precursors.", "network": "The steps were listed by rule: the loss of each ligand, the scissions of small fragments, chosen transfers of H and of ligands, and the ways to volatile products. A step outside that list may be faster. A metal complex or silane that any of our cycles doses is taken only in the pose in which it lands, even where a step makes it on the face. Some have a form that is lower by 0.2 to about 2 eV, so such a step can be far too slow. No step here joins C* to C2*, which can matter. ", "rates": "Harmonic transition-state theory, on the adsorbates' own modes less a saddle's lowest, with those under 50 cm⁻¹ raised to that, and ideal gases with their full entropy. There's no tunnelling, and equivalent paths count once. Diffusion and a molecule's landing in its adsorbed state are assumed to have no barrier. An atom joins or leaves a solid, with no barrier, as a bare adatom. On a flat face a lone one usually lies well above the solid, so the last ligand may leave more easily at a real step or island. A metal atom can also do so with one of the face's O, as at a kink, and in a further run with one halogen. Either can give etching, which may or may not be real. Where DFT's layers of a compound film's own elements, or of Al or Zn, gather into islands, atoms also pass straight between those and the solids, which can speed etching as well as growth, though a step's values are a lone adatom's. Other atoms first have to leave theirs.", "simulation": "Our own mean-field rate equations, with 15 sites a nm² and nothing fitted to measurements, ran from the clean face for up to 100 cycles. Residues can go on building up for thousands, so even a growth that isn't marked as still changing may later fall, or stop. By-products never return, one with a metal, Si or B but no C or H leaves no faster than its vapour pressure in that functional allows (where it isn't also a reactant, and the calculated solids and 100 Pa of O2 can make it up; RPBE's is often many powers of ten above the others', and can give false etching), and the face keeps its structure. In a cycle, residues stay on top and block the face, and a solid that their chemical potentials favour is only noted. The precursor was also run by itself, on the steps that all its cycles on this face share, and once more with its metal's carbides, nitrides, oxides and phosphides free to grow and one atomic layer of the film within reach. Any carbon of its own can also become graphite, with no barrier, in a third such run, and in no other. In those three its own O, and its N except on a nitride, are crowded as its other fragments are. No other solid has a surface of its own, so the model can miss the growth of an oxide that ends a real window. The cycles ended sooner only where they repeated exactly, or were very slow to integrate. Any others are marked as still changing if their deposit varied by over 5% plus 0.005 atoms a nm² in the last 30, unless they swing. A swing's mean can depend on the time steps. The metal and each calculated compound of the film's two elements can grow, with no barrier to nucleation or to mixing, though a bare metal atom reaches a compound only through its pure solid, and one atomic layer of the earlier film can react in each cycle, or in the whole of a reactant's run by itself. Many windows rest on that depth. Si or B that nothing takes up stays adsorbed, so its dose limits itself by assumption. Bare foreign adatoms that are under 1e-20 a site name no solid, unless the face also holds islands of them, or bare carbon chains.", "crowding": "A fragment's binding weakens as in DFT's layers of it, or of one with the same two or more atoms other than H, and steeply beyond the densest, which a small cell can make too sharp for a large ligand. Any other, and NH3, is raised by the layer's spreading pressure times its van der Waals footprint, and if it's volatile by at most its binding. Any attraction in DFT's layers is left out, unless single atoms gather into islands. A gas with a calculated vapour pressure counts as volatile above 1e-4 Pa, a sharp switch that can itself start or stop the growth. Only this cycle's own layers lend their curves, so another cycle on this face may crowd the same fragment differently. A molecule that may lie on top of the layer takes almost no room, so one that evaporates slowly can pile up past a layer. A metal complex's saddle is raised as its reactants are, and any other by the mean of its two sides. There are no hydrogen bonds between unlike species, so NH3 and H2O are hindered too much. In 5678 of our rev-vdW-DF2 calculations of a fragment or a saddle in a layer of another, made after this rule was chosen, the mean rise was 0.52 eV, and 0.80 eV by this rule, whose mean error was 0.50 eV (77% of the rises' mean size). 40% of those layers were of O, CO, Cl or F, and 75% on pure metals. A full layer can jam, since a step's products need their whole size in it, which can give a false lack of growth. Growth can be very sensitive to those sizes: making one residue 7% smaller cut one cycle's a hundredfold, and giving fragments that differ only in H their own sizes, in place of one, moved some onsets by over 200 K, in several functionals alike. The model also assumes that H crowds only H, that bare metal atoms crowd only each other, that a co-reactant's own O, N, halogen, Si, B, Al or Zn species crowd only each other (but for O beside a halide or oxide precursor), and that all the rest crowd each other. In DFT's layers those groups do crowd each other. The assumption stands in for a real layer's defects and for reactions on top of it, so the groups' amounts can add up to more than a real face holds. One further run has a single group."}, "checks_against_measurements": ["This model missed our pass mark against published processes (70% of each outcome right, and temperatures within 50 K, better than guessing their median and 75% in order). So did an earlier version, whose cases guided its changes. It ran at its own doses, on flat faces, and is fitted to no case, but wasn't built blind to any. Growth counted, self-limited or not, at any temperature that the paper tried, unless one foreign solid stayed favoured. The figures are rev-vdW-DF2's. Its new cases are too few for a pass. Of 6 processes that grew the metal, it grew it in 3, but all of those are just old cases with one more dose. In 6 that grew an oxide or a nitride, it grew no metal, but nothing else either. For 7 precursors, its temperatures of decomposition were a mean 219 K from the published ones (42% of the absolute temperature; +162 K with its sign), or 120 K (23%; +40 K) if their carbon can become graphite, against 85 K for guessing their median. Many of the published ones are only upper bounds, and one is disputed. On the old cases, which are no test of the changes, it grew the metal in 19 of the 24 that did (RPBE in 4, and rev-vdW-DF2 in 2 if every adsorbate crowds every other), and wrongly in 3 of the 11 that didn't. It was off by 78 K (16%; +58 K) in 18 lowest reported temperatures of growth, against 47 K for guessing, and by 267 K (50%; +255 K) in 8 of decomposition, or 126 K (24%; +37 K) with graphite, against 86 K. Temperatures outside 50 to 650 °C count as those ends, and without graphite 9 of the 15 precursors didn't decompose below 650 °C. Most of the processes that grew the metal burn the ligands of Ru, Rh or Ir, and none confirms the model's growth from a chloride, or of a silicide or an aluminide.", "Against the tabulated enthalpies of 26 whole reactions of 12 precursors (halides, carbonyls and RuO₄), for each molecule of precursor, the mean absolute error was 1.57 eV (47% of the mean size) in rev-vdW-DF2, 1.59 (47%) in r²SCAN+rVV10, 1.94 (57%) in optB88-vdW and 1.76 (52%) in RPBE. Every one was too far uphill in every method, so the methods' spread doesn't show this error. VASP repeated three of them in all but RPBE, and was a further 0.05 to 0.36 eV uphill (2% to 13% of the error). In rev-vdW-DF2, 93 differences between them of over 0.3 eV (5.1 on average) were 15% off, and 95% had the right sign. So rev-vdW-DF2 missed our pass mark (0.5 eV and 15%). For 3 that burn two precursors' ligands, the mean absolute error was 5.53 eV (8.9% of the mean size) in rev-vdW-DF2, 4.46 (7.1%) in r²SCAN+rVV10, 5.67 (9.1%) in optB88-vdW and 4.88 (7.8%) in RPBE. So rev-vdW-DF2 missed our pass mark (the same).", "Against 15 barriers of small molecules on Ru, Rh, Ir and NiAl, derived from measurements (three are those of functionals that match molecular beams, one of them RPBE), the mean absolute error was 0.41 eV (46% of the mean size) in rev-vdW-DF2, 0.50 (55%) in r²SCAN+rVV10, 0.35 (39%) in optB88-vdW and 0.16 (18%) in RPBE. On average rev-vdW-DF2 put the 7 from the gas 0.56 eV (77%) too low, the 5 splittings on the surface 0.29 eV (31%) too low and the 3 recombinations 0.28 eV (22%) too high. In rev-vdW-DF2, 29 differences between them of over 0.2 eV (0.87 on average) were 58% off, and 86% had the right sign. So rev-vdW-DF2 missed our pass mark (0.2 eV and 25%, with differences under 50% off and 85% right in sign). RPBE met it. Trends between faces are barely tested. No measured case had a halogen, a precursor or a large ligand, or was on Mo or a silicide.", "Against 9 binding energies of H, O and small molecules on Ru, Rh and Ir, derived from measurements, the mean absolute error was 0.33 eV (29% of the mean size) in rev-vdW-DF2, 0.49 (43%) in r²SCAN+rVV10, 0.33 (29%) in optB88-vdW and 0.29 (25%) in RPBE. In rev-vdW-DF2, all of them were too strong. RPBE's error is mostly that of NH₃ and two alkanes, which it binds too weakly or not at all. In rev-vdW-DF2, 7 differences between them of over 0.2 eV (0.61 on average) were 25% off, and 100% had the right sign. So rev-vdW-DF2 missed our pass mark (0.2 eV and 25%, with differences under 50% off and 85% right in sign). Trends between faces are barely tested. No measured case had a halogen, a precursor or a large ligand, or was on Mo or a compound."], "this_network": {"fragments": 77, "steps": {"with a saddle": 121, "with no saddle on their lowest proposed path": 4, "with an estimated top": 3, "dropped, since a fragment of theirs falls apart by itself": 1}, "layers": 16}, "how_steps_are_given": "Each functional's list is the reaction energy and the barrier (electronic, in eV), and log10 of the rate constant per second at 200, 300 and 400 °C. All are for the bare face, and count from reactants that lie apart, so crowding changes them. A rate is the constant times each reactant's coverage, and a landing's is for one site at its dose's pressure. The bonds and the prefactor are rev-vdW-DF2's, and the prefactor goes with the electronic barrier at 300 °C. The lists of fastest steps rank only scissions, chosen transfers and desorption, and not additions or most other reverse steps, which may be faster.", "cycle": {"simulation": "rev-vdW-DF2's at 350 °C", "outcome": "self-limited growth, off the film's composition, with solid C favoured; a dose converts or removes nearly all of the main solid within reach, so the amounts may depend on that assumed depth", "its last cycle's balance for each Mo atom, to two figures, without traces but with side reactions, which an endless supply of gas can make huge": "36 MoOCl4(g) + 15 SiH3CH3(g) → MoSi2(s) + 3 MoCl4(g) + 28 MoOCl3(g) + 4 MoO2Cl2(g) + 6.8 SiCl4(g) + 5.9 SiCl2(g) + 7.2 C2H2(g) + 0.65 Cl2(g) + 36 H2(g) + 0.43 CH3(g)", "doubt": "For its gases to leave at 350 °C, the model's crowding has to weaken their binding: Cl2's by at least 1.8 eV. On a real face they may stay, or react in another way.", "route": "One closed route along that cycle's net flows, for one unit of MoSi2. Others run beside it, so its net reaction needn't be the balance.", "net": {"reaction": "2 MoOCl4(g) + 7/2 SiH3CH3(g) → MoSi2(s) + MoO2Cl2(g) + 3/2 SiCl4(g) + 7/4 C2H2(g) + 35/4 H2(g)", "electronic energy, and free energy at 200, 300 and 400 °C with each gas at 1 bar, in eV": {"rev-vdW-DF2": [1.57, -3.32, -4.14, -4.98], "r²SCAN+rVV10": [1.92, -2.97, -3.79, -4.63], "optB88-vdW": [2.11, -2.77, -3.6, -4.44], "RPBE": [1.9, -2.98, -3.8, -4.64]}, "agreement": "The functionals agree on the sign at 300 °C, where they differ by up to 0.54 eV, or 14% of its mean size.", "by_other_methods": {"about": "Enthalpy at 298 K, partly from measurement. The gases and the solid's free atoms are in each method, in Gaussians, with rev-vdW-DF2's vibrations. The atoms condense by their elements' measured enthalpies of sublimation (CRC Handbook, 2000), and a compound forms from its elements in rev-vdW-DF2. It has no spin–orbit coupling, whose lowering of a heavy atom would put deposition further downhill. No rate or simulation uses it. Against the tabulated enthalpies of 12 reductions of gaseous halides and oxides by H₂, the mean absolute error was 0.46 eV (20% of the mean size) in ωB97M-V, 0.55 (23%) in ωB97M(2) and 0.35 (15%) in CCSD(T). So ωB97M-V missed our pass mark (0.5 eV and 15%). On the 26 reactions by which the slabs' methods were checked, the mean absolute error was 0.72 eV (21% of the mean size) in ωB97M-V, 0.85 (25%) in ωB97M(2) and 0.32 (9.4%) in CCSD(T). On the 3 that burn ligands, the mean absolute error was 1.68 eV (2.7% of the mean size) in ωB97M-V, 1.68 (2.7%) in ωB97M(2) and 0.32 (2.1%) in CCSD(T) (on the 1 that gave a value). No scored case had Rh or Ir.", "enthalpy_at_25_°C_eV": {"CCSD(T)": -1.54, "ωB97M-V": -1.31, "ωB97M(2)": -0.65}}}, "doses": [{"dose": "MoOCl4", "sum": "2 MoOCl4(g) + 3/2 Si* → Mo(s) + MoO2Cl2(g) + 3/2 SiCl4(g)", "steps": [{"step": "MoOCl4(g) → MoOCl4*", "times": "2", "rev-vdW-DF2": [-3.48, 0.0, 3.7, 3.7, 3.6], "r²SCAN+rVV10": [-3.67, 0.0, 3.7, 3.7, 3.6], "optB88-vdW": [-3.5, 0.0, 3.7, 3.7, 3.6], "RPBE": [-1.64, 0.0, 3.7, 3.7, 3.6]}, {"step": "MoOCl4* → MoOCl3* + Cl*", "times": "2", "rev-vdW-DF2": [-0.45, 0.08, 11.8, 11.9, 12.1], "r²SCAN+rVV10": [-0.44, 0.06, 12.0, 12.1, 12.2], "optB88-vdW": [-0.39, 0.05, 12.0, 12.1, 12.2], "RPBE": [-0.2, 0.01, 12.5, 12.5, 12.5], "bonds_at_the_saddle": "Mo–Cl 3.22 Å", "log10_prefactor": 12.6}, {"step": "MoOCl3* → MoOCl2* + Cl*", "times": "2", "rev-vdW-DF2": [-0.19, 0.14, 11.7, 11.9, 12.1], "r²SCAN+rVV10": [-0.18, 0.18, 11.3, 11.6, 11.8], "optB88-vdW": [-0.19, 0.12, 11.8, 12.1, 12.2], "RPBE": [-0.49, 0.0, 13.0, 13.1, 13.1], "bonds_at_the_saddle": "Mo–Cl 3.65 Å", "log10_prefactor": 13.1}, {"step": "MoOCl2* → MoOCl* + Cl*", "times": "2", "rev-vdW-DF2": [-0.03, 0.13, 11.4, 11.7, 11.8], "r²SCAN+rVV10": [-0.09, 0.12, 11.5, 11.7, 11.9], "optB88-vdW": [-0.02, 0.14, 11.3, 11.6, 11.8], "RPBE": [-0.2, 0.21, 10.6, 11.0, 11.2], "bonds_at_the_saddle": "Mo–Cl 2.75 Å", "log10_prefactor": 12.8}, {"step": "MoOCl* → MoCl* + O*", "note": "Its lowest proposed path had no saddle. Any further barrier is the height of a pose on that path over the lowest one.", "rev-vdW-DF2": [0.3, 4.1, 5.8, 7.0], "r²SCAN+rVV10": [0.41, 0.95, 3.1, 5.0, 6.3], "optB88-vdW": [0.3, 0.85, 4.3, 5.9, 7.1], "RPBE": [0.29, 0.85, 4.2, 5.9, 7.1], "log10_prefactor": 13.4}, {"step": "MoOCl* + O* → MoO2Cl*", "rev-vdW-DF2": [-0.12, 0.69, 5.5, 6.7, 7.6], "r²SCAN+rVV10": [-0.15, 0.7, 5.3, 6.6, 7.6], "optB88-vdW": [-0.12, 0.68, 5.5, 6.8, 7.7], "RPBE": [-0.18, 0.81, 4.2, 5.7, 6.7], "bonds_at_the_saddle": "Mo–O 2.42 Å", "log10_prefactor": 12.8}, {"step": "MoCl* → Mo* + Cl*", "rev-vdW-DF2": [0.91, 0.98, 1.8, 3.6, 4.9], "r²SCAN+rVV10": [1.0, 1.1, 0.5, 2.6, 4.0], "optB88-vdW": [0.93, 0.98, 1.8, 3.6, 4.9], "RPBE": [1.07, 1.15, 0.0, 2.1, 3.6], "bonds_at_the_saddle": "Mo–Cl 4.04 Å", "log10_prefactor": 12.3}, {"step": "MoO2Cl* + Cl* → MoO2Cl2*", "rev-vdW-DF2": [0.13, 0.43, 7.5, 8.4, 8.9], "r²SCAN+rVV10": [0.15, 0.45, 7.4, 8.2, 8.8], "optB88-vdW": [0.12, 0.44, 7.5, 8.3, 8.9], "RPBE": [0.59, 0.59, 5.9, 7.0, 7.8], "bonds_at_the_saddle": "Mo–Cl 3.25 Å", "log10_prefactor": 12.1}, {"step": "MoO2Cl2* → MoO2Cl2(g)", "rev-vdW-DF2": [2.97, 2.97, -12.4, -7.0, -3.3], "r²SCAN+rVV10": [3.19, 3.19, -14.7, -8.9, -4.9], "optB88-vdW": [2.95, 2.95, -12.2, -6.9, -3.2], "RPBE": [0.97, 0.97, 8.9, 10.6, 11.7], "log10_prefactor": 19.1}, {"step": "Cl* + Si* → SiCl*", "times": "3/2", "rev-vdW-DF2": [0.14, 0.37, 8.5, 9.2, 9.6], "r²SCAN+rVV10": [0.07, 0.43, 7.8, 8.7, 9.2], "optB88-vdW": [0.07, 0.35, 8.7, 9.4, 9.8], "RPBE": [-0.12, 0.26, 9.6, 10.1, 10.5], "bonds_at_the_saddle": "Si–Cl 2.30 Å", "log10_prefactor": 12.5}, {"step": "SiCl* + Cl* → SiCl2*", "times": "3/2", "rev-vdW-DF2": [-0.01, 0.41, 8.0, 8.8, 9.3], "r²SCAN+rVV10": [0.02, 0.48, 7.3, 8.2, 8.8], "optB88-vdW": [-0.05, 0.39, 8.2, 9.0, 9.5], "RPBE": [0.03, 0.33, 8.8, 9.5, 9.9], "bonds_at_the_saddle": "Cl–Si 2.25 Å", "log10_prefactor": 12.4}, {"step": "SiCl2* + Cl* → SiCl3*", "times": "3/2", "rev-vdW-DF2": [-0.09, 0.25, 10.3, 10.8, 11.1], "r²SCAN+rVV10": [-0.09, 0.33, 9.4, 10.0, 10.5], "optB88-vdW": [-0.14, 0.22, 10.6, 11.0, 11.3], "RPBE": [-0.15, 0.29, 9.8, 10.4, 10.8], "bonds_at_the_saddle": "Si–Cl 3.01 Å", "log10_prefactor": 12.9}, {"step": "SiCl3* + Cl* → SiCl4*", "times": "3/2", "note": "Its top is the highest of several saddles.", "rev-vdW-DF2": [1.21, 1.47, -3.3, -0.5, 1.4], "r²SCAN+rVV10": [1.04, 1.39, -2.5, 0.1, 2.0], "optB88-vdW": [1.14, 1.47, -3.3, -0.5, 1.4], "RPBE": [0.78, 1.41, -2.6, 0.0, 1.9], "bonds_at_the_saddle": "Si–Cl 2.14 Å", "log10_prefactor": 12.4}, {"step": "SiCl4* → SiCl4(g)", "times": "3/2", "rev-vdW-DF2": [0.43, 0.43, 11.7, 12.3, 12.7], "r²SCAN+rVV10": [0.47, 0.47, 11.3, 11.9, 12.4], "optB88-vdW": [0.54, 0.54, 10.6, 11.3, 11.9], "RPBE": [-0.3, 0.0, 13.0, 13.1, 13.1], "log10_prefactor": 16.1}, {"step": "Mo* → Mo(s)", "reaction_energy_eV": {"rev-vdW-DF2": -1.19, "r²SCAN+rVV10": -1.27, "optB88-vdW": -1.19, "RPBE": -1.09}}]}, {"dose": "SiH3CH3", "sum": "Mo(s) + 7/2 SiH3CH3(g) → MoSi2(s) + 7/4 C2H2(g) + 35/4 H2(g) + 3/2 Si*", "steps": [{"step": "SiH3CH3(g) → SiH3CH3*", "times": "7/2", "rev-vdW-DF2": [-1.43, 0.0, 5.1, 5.0, 5.0], "r²SCAN+rVV10": [-1.54, 0.0, 5.1, 5.0, 5.0], "optB88-vdW": [-1.3, 0.0, 5.1, 5.0, 5.0], "RPBE": [-0.75, 0.0, 5.1, 5.0, 5.0]}, {"step": "SiH3CH3* → SiH2CH3* + H*", "times": "7/2", "rev-vdW-DF2": [0.02, 0.31, 10.1, 10.6, 10.9], "r²SCAN+rVV10": [-0.05, 0.26, 10.6, 11.0, 11.3], "optB88-vdW": [0.14, 0.38, 9.3, 10.0, 10.4], "RPBE": [0.09, 0.31, 10.0, 10.5, 10.9], "bonds_at_the_saddle": "Si–H 1.82 Å", "log10_prefactor": 13.3}, {"step": "SiH2CH3* → SiHCH3* + H*", "times": "7/2", "rev-vdW-DF2": [0.12, 0.12, 11.7, 12.0, 12.2], "r²SCAN+rVV10": [0.15, 0.15, 11.3, 11.7, 11.9], "optB88-vdW": [0.13, 0.13, 11.5, 11.8, 12.0], "RPBE": [0.15, 0.15, 11.3, 11.6, 11.9], "bonds_at_the_saddle": "Si–H 2.34 Å", "log10_prefactor": 13.0}, {"step": "SiHCH3* → SiCH3* + H*", "times": "7/2", "rev-vdW-DF2": [0.25, 0.25, 10.7, 11.3, 11.6], "r²SCAN+rVV10": [0.23, 0.23, 11.0, 11.5, 11.8], "optB88-vdW": [0.31, 0.31, 10.1, 10.8, 11.2], "RPBE": [0.3, 0.3, 10.2, 10.8, 11.3], "bonds_at_the_saddle": "Si–H 2.45 Å", "log10_prefactor": 13.5}, {"step": "SiCH3* → CH3* + Si*", "times": "7/2", "rev-vdW-DF2": [0.12, 1.04, 1.6, 3.5, 4.8], "r²SCAN+rVV10": [0.2, 1.16, 0.2, 2.4, 3.8], "optB88-vdW": [0.17, 1.1, 1.0, 3.0, 4.3], "RPBE": [0.26, 1.19, 0.0, 2.2, 3.7], "bonds_at_the_saddle": "C–Si 2.21 Å", "log10_prefactor": 12.6}, {"step": "CH3* → CH2* + H*", "times": "7/2", "rev-vdW-DF2": [0.63, 0.87, 3.8, 5.2, 6.2], "r²SCAN+rVV10": [0.65, 0.94, 3.1, 4.6, 5.7], "optB88-vdW": [0.71, 0.94, 3.0, 4.5, 5.6], "RPBE": [0.88, 1.08, 1.6, 3.4, 4.6], "bonds_at_the_saddle": "C–H 1.76 Å", "log10_prefactor": 12.8}, {"step": "CH2* → CH* + H*", "times": "7/2", "rev-vdW-DF2": [0.31, 0.49, 9.0, 9.8, 10.3], "r²SCAN+rVV10": [0.35, 0.58, 8.0, 8.9, 9.5], "optB88-vdW": [0.41, 0.54, 8.5, 9.3, 9.9], "RPBE": [0.45, 0.58, 8.1, 9.0, 9.6], "bonds_at_the_saddle": "C–H 1.82 Å", "log10_prefactor": 14.1}, {"step": "3 Mo(s) + Si* → Mo3Si(s)", "times": "1/3", "reaction_energy_eV": {"rev-vdW-DF2": -0.87, "r²SCAN+rVV10": -1.03, "optB88-vdW": -0.8, "RPBE": -0.95}}, {"step": "5/4 Mo3Si(s) + Si* → 3/4 Mo5Si3(s)", "times": "4/15", "reaction_energy_eV": {"rev-vdW-DF2": -0.36, "r²SCAN+rVV10": -0.43, "optB88-vdW": -0.37, "RPBE": -0.46}}, {"step": "1/7 Mo5Si3(s) + Si* → 5/7 MoSi2(s)", "times": "7/5", "reaction_energy_eV": {"rev-vdW-DF2": -0.2, "r²SCAN+rVV10": -0.25, "optB88-vdW": -0.17, "RPBE": -0.26}}, {"step": "2 CH* → C2H2*", "times": "7/4", "rev-vdW-DF2": [-0.38, 0.58, 6.7, 7.8, 8.6], "r²SCAN+rVV10": [-0.45, 0.61, 6.4, 7.6, 8.4], "optB88-vdW": [-0.4, 0.62, 6.4, 7.6, 8.4], "RPBE": [-0.45, 0.59, 6.7, 7.8, 8.6], "bonds_at_the_saddle": "C–C 2.16 Å", "log10_prefactor": 13.0}, {"step": "C2H2* → C2H2(g)", "times": "7/4", "rev-vdW-DF2": [2.3, 2.3, -6.9, -2.8, 0.1], "r²SCAN+rVV10": [2.41, 2.41, -8.1, -3.8, -0.7], "optB88-vdW": [2.2, 2.2, -5.9, -1.9, 0.9], "RPBE": [1.65, 1.65, 0.0, 3.0, 5.0], "log10_prefactor": 17.4}, {"step": "2 H* → H2*", "times": "35/4", "rev-vdW-DF2": [-0.2, 0.04, 13.0, 13.1, 13.1], "r²SCAN+rVV10": [-0.16, 0.1, 13.0, 13.1, 13.1], "optB88-vdW": [-0.27, 0.0, 13.0, 13.1, 13.1], "RPBE": [-0.3, 0.0, 13.0, 13.1, 13.1], "bonds_at_the_saddle": "H–H 1.39 Å", "log10_prefactor": 13.4}, {"step": "H2* → H2(g)", "times": "35/4", "rev-vdW-DF2": [0.38, 0.38, 11.6, 12.2, 12.5], "r²SCAN+rVV10": [0.45, 0.45, 10.9, 11.5, 12.0], "optB88-vdW": [0.32, 0.32, 12.2, 12.6, 12.9], "RPBE": [0.16, 0.16, 13.0, 13.1, 13.1], "log10_prefactor": 15.5}]}]}, "competing_reactions": {"fastest_steps_of_each_reactant_and_ligand": {"MoOCl4*": [{"step": "MoOCl4* → MoOCl3* + Cl*", "values": "as above"}, {"step": "MoOCl4* → MoCl4* + O*", "rev-vdW-DF2": [-0.13, 0.47, 8.1, 8.9, 9.6], "r²SCAN+rVV10": [-0.05, 0.45, 8.3, 9.1, 9.7], "optB88-vdW": [-0.12, 0.46, 8.2, 9.1, 9.7], "RPBE": [-0.07, 0.45, 8.3, 9.2, 9.7], "bonds_at_the_saddle": "Mo–O 2.76 Å", "log10_prefactor": 13.1}, {"step": "MoOCl4* + Si* → MoOCl3* + SiCl*", "rev-vdW-DF2": [-0.31, 0.64, 6.0, 7.2, 8.1], "r²SCAN+rVV10": [-0.37, 0.73, 5.1, 6.5, 7.4], "optB88-vdW": [-0.32, 0.67, 5.7, 7.0, 7.8], "RPBE": [-0.32, 0.49, 7.6, 8.5, 9.2], "bonds_at_the_saddle": "Mo–Cl 3.46 Å, Cl–Si 2.52 Å", "log10_prefactor": 12.9}, {"step": "MoOCl4* → MoOCl4(g)", "rev-vdW-DF2": [3.48, 3.48, -18.2, -11.9, -7.5], "r²SCAN+rVV10": [3.67, 3.67, -20.2, -13.5, -8.9], "optB88-vdW": [3.5, 3.5, -18.3, -12.0, -7.6], "RPBE": [1.64, 1.64, 1.5, 4.4, 6.4], "log10_prefactor": 18.8}], "SiH3CH3*": [{"step": "SiH3CH3* → SiH2CH3* + H*", "values": "as above"}, {"step": "SiH3CH3* → SiH3* + CH3*", "rev-vdW-DF2": [0.18, 0.89, 3.2, 4.8, 5.9], "r²SCAN+rVV10": [0.16, 0.88, 3.3, 4.9, 6.0], "optB88-vdW": [0.22, 0.96, 2.4, 4.2, 5.4], "RPBE": [0.23, 0.99, 2.2, 3.9, 5.2], "bonds_at_the_saddle": "C–Si 2.26 Å", "log10_prefactor": 12.6}, {"step": "SiH3CH3* → SiH3CH3(g)", "rev-vdW-DF2": [1.43, 1.43, 2.0, 4.6, 6.3], "r²SCAN+rVV10": [1.54, 1.54, 0.7, 3.5, 5.4], "optB88-vdW": [1.3, 1.3, 3.4, 5.7, 7.3], "RPBE": [0.75, 0.75, 9.2, 10.5, 11.4], "log10_prefactor": 17.1}]}, "the_precursor_alone": {"about": "One dose and purge of the precursor on the clean face at 400 °C, in rev-vdW-DF2's simulation.", "gases_given_off_less_taken_up_per_nm2": {"MoOCl4(g)": -230, "MoOCl3(g)": 220, "Cl2(g)": 97, "MoCl4(g)": 16, "SiCl4(g)": 3.8, "MoO2Cl2(g)": 2.1, "Cl(g)": 0.0054}, "left_on_each_nm2": {"O*": 11, "Cl*": 0.33, "MoO2*": 0.07}, "doubt": "For its gases to leave at 400 °C, the model's crowding has to weaken their binding: Cl2's by at least 1.6 eV. On a real face they may stay, or react in another way.", "one_of_its_routes": "MoOCl4(g) → MoOCl3(g) + 1/2 Cl2(g)", "steps": [{"step": "MoOCl4(g) → MoOCl4*", "values": "as above"}, {"step": "MoOCl4* → MoOCl3* + Cl*", "values": "as above"}, {"step": "MoOCl3* → MoOCl3(g)", "rev-vdW-DF2": [3.24, 3.24, -13.8, -8.0, -3.9], "r²SCAN+rVV10": [3.25, 3.25, -13.9, -8.0, -4.0], "optB88-vdW": [3.18, 3.18, -13.2, -7.4, -3.4], "RPBE": [1.2, 1.2, 8.0, 10.0, 11.4], "log10_prefactor": 20.5}, {"step": "2 Cl* → Cl2(g)", "times": "1/2", "note": "No minimum was found for Cl2*, whose pieces stand for it.", "rev-vdW-DF2": [3.86, 3.86, -25.1, -18.1, -13.2], "r²SCAN+rVV10": [4.08, 4.08, -27.5, -20.1, -14.9], "optB88-vdW": [3.89, 3.89, -25.5, -18.4, -13.5], "RPBE": [3.16, 3.16, -17.6, -11.9, -7.9], "log10_prefactor": 15.8}]}, "by_thermodynamics": {"about": "Each reactant's most favourable overall reaction by itself or with the film, whatever its rate, among the calculated solids and this network's gases, by rev-vdW-DF2's free energy at 300 °C.", "MoOCl4": {"reaction": "1/2 Mo3Si(s) + MoOCl4(g) → 2 MoCl2(s) + 1/2 SiO2(s) + 1/2 Mo(s)", "electronic energy, and free energy at 200, 300 and 400 °C with each gas at 1 bar, in eV": {"rev-vdW-DF2": [-3.54, -2.34, -2.11, -1.88], "r²SCAN+rVV10": [-4.07, -2.88, -2.65, -2.42], "optB88-vdW": [-3.91, -2.71, -2.48, -2.25], "RPBE": [-2.03, -0.84, -0.61, -0.38]}, "agreement": "The functionals agree on the sign at 300 °C, where they differ by up to 2.04 eV, or 104% of its mean size."}, "SiH3CH3": {"reaction": "11/4 Mo3Si(s) + SiH3CH3(g) → 5/4 Mo5Si3(s) + Mo2C(s) + 3 H2(g)", "electronic energy, and free energy at 200, 300 and 400 °C with each gas at 1 bar, in eV": {"rev-vdW-DF2": [-0.38, -1.69, -1.89, -2.1], "r²SCAN+rVV10": [-0.08, -1.39, -1.59, -1.8], "optB88-vdW": [-0.2, -1.51, -1.71, -1.92], "RPBE": [0.13, -1.18, -1.38, -1.59]}, "agreement": "The functionals agree on the sign at 300 °C, where they differ by up to 0.51 eV, or 31% of its mean size."}}, "decomposition_in_the_gas": {"method": "Single points in Gaussian bases in our DFT code, on PBE0-D3(BJ) structures, for the single steps that a search with the learned potential OrbMol-v2 found likeliest. Saddles have transition-state theory's rates, and bonds that break without one a ceiling, from rejoining at every collision. The rates are for 10 Pa of the vapour in 100 Pa of N2, and are forward ones alone, so less is lost where the products rejoin. Surfaces, chains and routes of several steps aren't counted, and can be far faster. Against 5 measured rates of silanes' and aluminium alkyls' eliminations at high pressure, the rates were off by a mean factor of 18.1 in ωB97M-V, 19.8 in PBE0-D3(BJ) and 86.0 in r²SCAN-D4. As free-energy barriers, in ωB97M-V, 8 differences between them of over 0.2 eV (0.68 on average) were 29% off, and 100% had the right sign. So ωB97M-V missed our pass mark (tenfold, with differences under 50% off and 85% right in sign). No transition metal's rate was checked, nor the slowing at low pressure. These rates aren't in the simulation.", "MoOCl4": {"fastest_at_400_°C": "MoOCl4 → MoOCl3 + Cl", "log10 of a ceiling on the calculated channels' forward rate per second at 200, 300 and 400 °C": {"ωB97M-V": [-3.8, -0.9, 1.0], "PBE0-D3(BJ)": [-5.6, -2.3, -0.1], "r²SCAN-D4": [-8.2, -4.3, -1.8], "ωB97M(2)": [-5.7, -2.4, -0.2], "CCSD(T)": [-4.7, -1.6, 0.4]}}, "SiH3CH3": {"fastest_at_400_°C": "SiH3CH3 → SiHCH3 + H2", "doubts": ["This molecule is one of the check's. At 915 °C and high pressure, ωB97M-V's rate for single molecules is 1.8 times too slow."], "log10 of the calculated channels' forward rate per second at 200, 300 and 400 °C": {"ωB97M-V": [-14.1, -9.2, -5.7], "PBE0-D3(BJ)": [-12.9, -8.2, -4.9], "r²SCAN-D4": [-12.6, -7.9, -4.7], "ωB97M(2)": [-15.1, -10.0, -6.4], "CCSD(T)": [-14.6, -9.5, -6.0]}}}}, "simulated_growth": {"about": "Simulated every 25 °C. Growth is the metal's atoms a nm² in the last cycle, and counts from 0.15. It's unlimited, as in chemical vapour deposition, if it's over 30 or if a dose of the precursor by itself still deposits over a quarter as much after 200 to 1,900 s of it, on the shared steps, which lack any traps or routes that this cycle's add. That deposit may then still be changing, by tenfold or more. What one reactant deposits otherwise is named at about that share, and etching is a net loss of the metal. Such rates assume an endless supply of gas. Self-limited growth needn't be saturated, since the cycle may clear the residues that stop a reactant by itself. A window is where growth is self-limited, the metal's share of the deposit is within 9 at.% of the film's, the precursor doesn't go on depositing with its residues, and no foreign solid is named. One is named only if it's favoured at the end of every dose (in unlimited growth, of the precursor's), among the elements and the incomplete set of compounds, nearly all binary, that were calculated. The face also has to hold over one atom a nm² of each of its foreign elements, even if only in whole ligands, so a solid may be favoured within a window too. Of several, the one that gains most for each of its atoms is named, though another may be more stable. Where the cycles swing, and no solid passes that test in all of them, one that passes it in over half of them is named. All four functionals put every checked deposition from a halide, a carbonyl or RuO4 too far uphill, by about half of its enthalpy's mean size, so a lack of growth, or etching, may be false even where they agree.", "doubt": "MoCl4 or MoOCl3 or SiO leaves as fast as its vapour pressure in the model allows at 550 to 650 °C in rev-vdW-DF2; 50 and 550 to 650 °C in optB88-vdW; 425 to 500 °C in RPBE. That rate is an upper bound, and the pressure can be several powers of ten off, so any etching, onset or end of growth there is unsure. Up to 400 °C the film is etched as MoOCl3 in only some functionals (75 to 400 °C in RPBE), so that may be their error. In rev-vdW-DF2 at 200 to 225 and 275 to 400 °C a dose converts or removes nearly all of the main solid in the one layer within reach, so with a deeper reach it might go on. Near or below the simulated amounts of O*, DFT's layers rebuild the face or react, so their saturation is unsure, and a real face may go on reacting.", "rev-vdW-DF2": {"outcomes": {"50 to 175 °C": "no growth of Mo3Si, with solid C favoured", "200 to 225 °C": "no growth of Mo3Si, with solid C favoured; a dose converts or removes nearly all of the main solid within reach, so the amounts may depend on that assumed depth", "250 °C": "no growth of Mo3Si, with solid C favoured", "275 to 425 °C": "self-limited growth, off the film's composition, with solid C favoured; a dose converts or removes nearly all of the main solid within reach, so the amounts may depend on that assumed depth", "450 to 475 °C": "etching, with solid C favoured; a dose converts or removes nearly all of the main solid within reach, so the amounts may depend on that assumed depth", "500 to 650 °C": "etching; a dose converts or removes nearly all of the main solid within reach, so the amounts may depend on that assumed depth"}, "°C": [100, 150, 200, 250, 300, 350, 400], "Mo in a cycle": [0, 0, 0, 0.011, 0.63, 2.2, 6.5], "Si in a cycle": [0, 0, 0, 0.021, 1.3, 4.4, 13], "Mo from the precursor alone": [0, 0, 0, 0, 0, 0, 0], "still_changing_in_the_last_cycle": "375 and 425 °C", "where_the_layer_swings_from_cycle_to_cycle_so_that_the_last_ones'_mean_is_given": "100 to 125, 175, 225 and 300 °C", "at_250_°C_where_the_cycles_give_no_growth": {"left_on_each_nm2": {"Si*": 11, "C2*": 7.1, "SiO*": 1.2, "SiCH3*": 1.1}, "most_limiting_step": "MoCl* → Mo* + Cl*, in the dose and purge of MoOCl4. Its barrier on the bare face is 0.98 eV. Made ten times faster both ways, it raises the growth a few cycles later from 0.011 to 0.09, the most of 39 tried that pile up no residue. Over the last 20 of 200 more cycles the mean growth is 0.09 with that haste, and 0.011 without. It makes a bare adatom, which real growth may not need."}}, "r²SCAN+rVV10": {"outcomes": {"50 °C": "no growth of Mo3Si, with solid SiO2 favoured", "75 to 250 °C": "no growth of Mo3Si, with solid C favoured", "275 to 300 °C": "no growth of Mo3Si, with solid SiO2 favoured", "325 to 350 °C": "no growth of Mo3Si, with solid C favoured; a dose converts or removes nearly all of the main solid within reach, so the amounts may depend on that assumed depth", "375 to 450 °C": "self-limited growth, off the film's composition, with solid C favoured; a dose converts or removes nearly all of the main solid within reach, so the amounts may depend on that assumed depth", "475 to 525 °C": "no growth of Mo3Si, with solid SiO2 favoured", "550 to 650 °C": "etching; a dose converts or removes nearly all of the main solid within reach, so the amounts may depend on that assumed depth"}, "°C": [100, 150, 200, 250, 300, 350, 400], "Mo in a cycle": [0, 0, 0, 0, 0, 0.13, 1.1], "Si in a cycle": [0, 0, 0.0054, 0.062, 0.0099, 0.26, 2.1], "Mo from the precursor alone": [0, 0, 0, 0, 0, 0, 0], "still_changing_in_the_last_cycle": "250 °C", "where_the_layer_swings_from_cycle_to_cycle_so_that_the_last_ones'_mean_is_given": "350 °C", "at_350_°C_where_the_cycles_give_no_growth": {"left_on_each_nm2": {"Si*": 17, "O*": 13, "C2*": 0.98, "SiO*": 0.34}}}, "optB88-vdW": {"outcomes": {"50 °C": "no growth of Mo3Si", "75 to 200 °C": "no growth of Mo3Si, with solid C favoured", "225 to 275 °C": "no growth of Mo3Si, with solid C favoured; a dose converts or removes nearly all of the main solid within reach, so the amounts may depend on that assumed depth", "300 to 400 °C": "self-limited growth, off the film's composition, with solid C favoured; a dose converts or removes nearly all of the main solid within reach, so the amounts may depend on that assumed depth", "425 °C": "etching, with solid C favoured; a dose converts or removes nearly all of the main solid within reach, so the amounts may depend on that assumed depth", "450 to 650 °C": "etching; a dose converts or removes nearly all of the main solid within reach, so the amounts may depend on that assumed depth"}, "°C": [100, 150, 200, 250, 300, 350, 400], "Mo in a cycle": [-0.011, 0, 0, 0.0096, 0.62, 2.5, 4.3], "Si in a cycle": [0, 0, 0, 0.019, 1.2, 5.0, 8.6], "Mo from the precursor alone": [0, 0, 0, 0, 0, 0, 0], "where_the_layer_swings_from_cycle_to_cycle_so_that_the_last_ones'_mean_is_given": "125, 175 and 250 °C", "at_275_°C_where_the_cycles_give_no_growth": {"left_on_each_nm2": {"Si*": 13, "C2*": 6.8, "O*": 1.1, "SiO*": 0.75}, "most_limiting_step": "MoCl* → Mo* + Cl*, in the dose and purge of MoOCl4. Its barrier on the bare face is 0.98 eV. Made ten times faster both ways, it raises the growth a few cycles later from 0.12 to 0.68, the most of 32 tried that pile up no residue. Over the last 20 of 200 more cycles the mean growth is 0.68 with that haste, and 0.12 without. It makes a bare adatom, which real growth may not need."}}, "RPBE": {"outcomes": {"50 °C": "no growth of Mo3Si, with solid C favoured", "75 °C": "etching, with solid C favoured", "100 °C": "etching, with solid SiO2 favoured", "125 to 400 °C": "etching, with solid C favoured; a dose converts or removes nearly all of the main solid within reach, so the amounts may depend on that assumed depth", "425 to 650 °C": "etching; a dose converts or removes nearly all of the main solid within reach, so the amounts may depend on that assumed depth"}, "°C": [100, 150, 200, 250, 300, 350, 400], "Mo in a cycle": [-2.6, -6.1, -7.4, -11, -11, -11, -11], "Si in a cycle": [-0.85, -2.0, -2.5, -3.8, -3.8, -3.8, -3.8], "Mo from the precursor alone": [-0.0055, 0, "etches all within reach", "etches all within reach", "etches all within reach", "etches all within reach", "etches all within reach"], "where_the_film_loses_almost_only_Si,_which_can't_last": "50 °C", "where_the_layer_swings_from_cycle_to_cycle_so_that_the_last_ones'_mean_is_given": "75 and 175 to 200 °C", "at_50_°C_where_the_cycles_give_no_growth": {"left_on_each_nm2": {"O*": 12, "SiCH3*": 6.6}}}, "rev-vdW-DF2, if every adsorbate crowds every other": {"50 °C": "no growth of Mo3Si, with solid MoCl2 favoured", "75 to 200 °C": "no growth of Mo3Si, with solid SiO2 favoured", "225 °C": "no growth of Mo3Si, with solid SiO2 favoured; a dose converts or removes nearly all of the main solid within reach, so the amounts may depend on that assumed depth", "250 °C": "no growth of Mo3Si, with solid C favoured; a dose converts or removes nearly all of the main solid within reach, so the amounts may depend on that assumed depth", "275 to 300 °C": "etching, with solid SiO2 favoured; a dose converts or removes nearly all of the main solid within reach, so the amounts may depend on that assumed depth", "325 to 375 °C": "no growth of Mo3Si, with solid SiO2 favoured; a dose converts or removes nearly all of the main solid within reach, so the amounts may depend on that assumed depth", "400 °C": "etching, with solid SiO2 favoured; a dose converts or removes nearly all of the main solid within reach, so the amounts may depend on that assumed depth", "425 to 650 °C": "etching; a dose converts or removes nearly all of the main solid within reach, so the amounts may depend on that assumed depth"}, "rev-vdW-DF2, if a metal atom can join or leave the film with one halogen, as at a kink": {"50 °C": "etching, with solid C favoured; a dose converts or removes nearly all of the main solid within reach, so the amounts may depend on that assumed depth", "75 °C": "no growth of Mo3Si, with solid C favoured", "100 °C": "etching, with solid C favoured", "125 to 225 °C": "etching, with solid C favoured; a dose converts or removes nearly all of the main solid within reach, so the amounts may depend on that assumed depth", "250 °C": "no growth of Mo3Si, with solid C favoured; a dose converts or removes nearly all of the main solid within reach, so the amounts may depend on that assumed depth", "275 °C": "no growth of Mo3Si, with solid SiO2 favoured", "300 °C": "no growth of Mo3Si, with solid C favoured; a dose converts or removes nearly all of the main solid within reach, so the amounts may depend on that assumed depth", "325 °C": "no growth of Mo3Si, with solid SiO2 favoured; a dose converts or removes nearly all of the main solid within reach, so the amounts may depend on that assumed depth", "350 °C": "self-limited growth, off the film's composition, with solid SiO2 favoured; a dose converts or removes nearly all of the main solid within reach, so the amounts may depend on that assumed depth", "375 to 400 °C": "self-limited growth, off the film's composition, with solid C favoured; a dose converts or removes nearly all of the main solid within reach, so the amounts may depend on that assumed depth", "425 to 475 °C": "etching, with solid C favoured; a dose converts or removes nearly all of the main solid within reach, so the amounts may depend on that assumed depth", "500 to 650 °C": "etching; a dose converts or removes nearly all of the main solid within reach, so the amounts may depend on that assumed depth"}}, "one_simulated_cycle": {"about": "Cycle 100 of rev-vdW-DF2's simulation at 350 °C, on each nm². Only the largest amounts are given.", "doses": [{"dose": "MoOCl4", "gases_given_off_less_taken_up": {"MoOCl4(g)": -80, "MoOCl3(g)": 62, "SiCl4(g)": 15, "SiCl2(g)": 13, "MoO2Cl2(g)": 8.6, "MoCl4(g)": 6.5, "Cl2(g)": 1.4}, "left_after_its_purge": {"C2*": 6.5, "O*": 1.6}, "change_in_solids": {"Mo(s)": 7.2, "MoSi2(s)": -5.0}}, {"dose": "SiH3CH3", "gases_given_off_less_taken_up": {"H2(g)": 80, "SiH3CH3(g)": -32, "C2H2(g)": 16, "CH3(g)": 0.95}, "left_after_its_purge": {"Si*": 18, "C2*": 6.5, "O*": 1.6}, "change_in_solids": {"MoSi2(s)": 7.2, "Mo(s)": -7.2}}]}, "simulated_window_up_to_400_°C": {"rev-vdW-DF2": "none", "r²SCAN+rVV10": "none", "optB88-vdW": "none", "RPBE": "none", "agreement": "No functional has one.", "rev-vdW-DF2, if every adsorbate crowds every other": "none", "rev-vdW-DF2, if a metal atom can join or leave the film with one halogen, as at a kink": "none", "self-limited growth, without the window's other conditions": {"rev-vdW-DF2": "275 to 400 °C", "r²SCAN+rVV10": "375 to 400 °C", "optB88-vdW": "300 to 400 °C", "RPBE": "none"}}}